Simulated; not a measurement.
{"formula": "SrSn(PO4)2", "space_group": "C2/c", "property": "point defect", "of": {"defect": "interstitial O"}, "method": {"name": "r²SCAN supercell at one k-point, searched from several starting structures in PBEsol, relaxed in VASP, given its energies by single points in our DFT code, corrected for its size, and set against HSE06's band edges", "program": "VASP 6.6.1 for the supercells' structures, with our DFT code for their energies, our DFT code for the band edges and the permittivity, and pydefect 0.10.1 for the correction", "known_error": "This sort of defect wasn't checked systematically, but donors' levels deeper than 0.1 eV were 0.4 eV from measured ones on average, and anion vacancies' 0.6 eV; formation energies were 0.5 eV off for Schottky and Frenkel pairs, nearly all in halides, and a like calculation of neutral oxygen vacancies was 0.8 eV off. All those tests but the oxygen vacancies' had VASP's energies for the supercells, and not our DFT code's. The cells weren't relaxed again in our DFT code, which would usually change the energies only slightly. A capture's relaxation and emission peak are more sensitive to that."}, "notes": ["Charges from +2 to −2 were calculated, in a supercell of 96 atoms whose images lie 9.7 Å apart. There, at one mean-value k-point, away from Γ, VASP relaxed 16 defect structures with PBEsol, and then, with r²SCAN, the best at each charge that the defect held. A relaxation stops, often at its first step in the second functional, once it is predicted to gain under 4 meV more in the first or 8 meV in the second, and that gain is counted. One that runs out of steps may have up to 50 meV left. The size correction (after Kumagai and Oba) uses a static permittivity of 6.5 to 9.5 by axis.", "The remaining notes are on the crystal's structure and ground state.", "The gap in r²SCAN is typically 20 to 30% too narrow, by our tests."], "caution": "Some of these results are doubtful; see the notes after them.", "values": {"host_band_gap_eV": 5.83, "stable_charges": [2, 1, 0, -1, -2], "transition_levels": [{"charges": "+2/+1", "above_valence_band_eV": 0.25, "below_conduction_band_eV": 5.58}, {"charges": "+1/0", "above_valence_band_eV": 1.72, "below_conduction_band_eV": 4.11}, {"charges": "0/-1", "above_valence_band_eV": 3.39, "below_conduction_band_eV": 2.43}, {"charges": "-1/-2", "above_valence_band_eV": 4.02, "below_conduction_band_eV": 1.8}], "formation_energy_with_fermi_level_at_valence_band_top_eV": {"+2": 1.12, "+1": 1.37, "0": 3.09, "-1": 6.48, "-2": 10.5}, "formation_energy_with_fermi_level_in_mid_gap_eV": 3.09, "growth_for_these_energies": {"favours_the_defect": "most", "chemical_potentials_from_elements_at_0_K_eV": {"O": -1.1}, "in_equilibrium_with": ["O₂ gas at 1000 K and 1 bar"]}, "opposite_growth": {"chemical_potentials_from_elements_at_0_K_eV": {"O": -2.99}, "in_equilibrium_with": ["solid Sr₂P₂O₇ from the Materials Project", "solid Sn₂P₂O₇ from the Materials Project"], "adds_to_formation_energy_eV": 1.89}, "unpaired_electrons": {"+2": 0, "+1": 1, "0": 0, "-1": 1, "-2": 0}, "capture_of_a_carrier": {"charge_before": -1, "captures": "hole", "zero_phonon_line_eV": 3.39, "relaxation_energy_eV": null, "mean_phonon_energy_meV": null, "huang_rhys_factor": null, "classical_barrier_to_nonradiative_capture_eV": null, "emission_peak_if_radiative_eV": null, "emission_width_at_300_K_eV": null}}, "structure": {"cell": {"a": 16.746, "b": 5.24, "c": 8.133, "beta": 115.98}, "sites": [["Sr", "4e", 0, 0.6796, 0.25], ["Sn", "4c", 0.25, 0.25, 0], ["P", "8f", 0.1416, 0.2383, 0.258], ["O", "8f", 0.0513, 0.2801, 0.1012], ["O", "8f", 0.1416, 0.0197, 0.8544], ["O", "8f", 0.1584, 0.459, 0.3983], ["O", "8f", 0.2209, 0.2297, 0.2127]], "relaxed_in": "r²SCAN", "starting_structure": "a measured one from the Crystallography Open Database"}, "ground_state": {"method": "r²SCAN", "program": "our DFT code", "energy_above_hull_meV_per_atom": 0, "magnetic_order": "none"}, "notes_on_the_results": {"notes": ["Aligned by the mean electrostatic potential, HSE06's valence-band top lies 0.84 eV below r²SCAN's, and its conduction-band bottom 0.30 eV above r²SCAN's, whose gap is 4.69 eV with the supercell's settings. These values leave out spin–orbit coupling, which hardly changes the ground state's gap. Unless it is said below, a deep level stays put while those edges move, so its depth changes by that edge's shift.", "The formation energies and levels are from single points in our DFT code with r²SCAN, at the same k-point, on the structures that VASP relaxed: the perfect cell's and the defect's at charges of +2, +1, 0, −1 and −2. The elements' energies are our DFT code's too, as the chemical potentials are. The structures, the spins, the orbitals that decide which states count and the relaxation that follows a capture are VASP's. So are r²SCAN's own gap and band edges above, and the energy by which the perfect crystal traps a carrier, which therefore compares only roughly with the energies here.", "At a charge of −2, it has 1 P at 1.62 Å and 2 Sr at 2.41 to 2.48 Å, and one O atom has moved 0.9 Å away from it. At a charge of −1, with one unpaired electron and 93% of the atoms' spin on two O, it has 1 P at 1.71 Å, 1 O at 2.03 Å and 1 Sr at 2.50 Å, and one O atom has moved 0.7 Å away from it. At a charge of 0, it has 1 O at 1.52 Å. At a charge of +1, with one unpaired electron and 64% of the atoms' spin on one O, it has 1 O at 1.36 Å. At a charge of +2, it has 2 O at 1.46 to 1.55 Å.", "From its element at 0 K, whatever else that would form, it costs 1.10 eV less.", "At a charge of −1 the defect can capture a hole from the valence-band top, which frees 3.39 eV. The energy that the atoms then give to phonons is uncertain, since before they move the captured carrier may lie partly in a band, so it isn't given, and nor is what follows from it. Any error in HSE06's gap passes into these energies. The hole is taken from its band's edge, though by this method it first traps itself in this crystal, by 0.99 eV, which would lower the zero-phonon line by as much.", "That near the valence-band top, and at so high a charge, (+2/+1) may not lie in the gap at all, given the error of the correction for the cell's size.", "O₂ is taken as no richer than at 1000 K and 1 bar, and all else is at 0 K. With the Fermi level less than 0.57 eV below the conduction-band bottom its energy is below zero, so it would form until it had pushed the Fermi level back.", "The level (+2/+1) lies inside r²SCAN's own valence band, and would leave the gap if it moved with that edge to HSE06's. By this method, the last hole at a charge of +2 is bound hardly more deeply, if at all, than one that traps itself in the perfect crystal, which gains 0.99 eV with its self-interaction avoided. So it may belong or pass to the host, and that charge may not be stable. Each charge's spin was chosen at a k-point that splits degenerate levels, and in PBEsol unless another came close there, so a higher one may be the true one. Only its likeliest places were calculated, so a lower one may have been missed. Only the nearest neighbours are listed, so longer bonds may be left out. HSE06 often makes so wide a gap too narrow, by a few tenths of an eV or, in the widest, by over 2 eV, so levels may lie further from one edge or both than is given, and one just inside the true gap may be missed. The edges' error also passes into the formation energies of charged states, and of those with a shallow or localised carrier."]}, "run_times": {"this_property": ["Our DFT code, r²SCAN single point (24 atoms, 36 k-points): 17 s on 4 vCPUs (AMD EPYC).", "Our DFT code, HSE06 single point (24 atoms, 16 k-points): 40 s on 16 vCPUs (AMD EPYC).", "Our DFT code, r²SCAN single point with band energies (24 atoms, 72 k-points, bands at 4 k-points): 8 s on 16 vCPUs (AMD EPYC).", "Our DFT code, r²SCAN DFPT Γ-point phonons, permittivity and Born charges with their ground state (24 atoms, 36 k-points, further k-points of its own for the field's response): 44 s on 16 vCPUs (AMD EPYC).", "pydefect, finite-size charge corrections, 16 runs: 2 to 5 s each on 4 vCPUs (Intel Xeon), summing to 51 s.", "Our DFT code, r²SCAN single point, 6 runs (1 k-point): from 42 s (96 atoms) to 84 s (97 atoms, spin-polarised, charged cell) on 4 vCPUs (Intel Xeon), summing to 6.9 min.", "Its runs, timed or not, include those on the perfect crystal, and any on an element, but not those behind its hull of competing phases."]}}